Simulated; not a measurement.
{"formula": "Li2SrCaBr6", "space_group": "R3", "property": "spin–orbit splittings at the band edges", "method": {"name": "r²SCAN with spin–orbit coupling", "program": "dft", "known_error": "In our tests on 11 semiconductors with no atom heavier than tellurium, r²SCAN's split-off energies were typically 5% under the measured ones (in Carrier and Wei, arXiv:cond-mat/0403409), while its gaps are usually too narrow, and its spin splittings have had only one test against measurement (Sakano et al., arXiv:1205.3005)."}, "notes": ["The bands, and so the gap, were made self-consistent with spin–orbit coupling, with no atom moved.", "The remaining notes are on the crystal's structure and ground state.", "The gap of a halide in r²SCAN+rVV10 is typically 25 to 35% too narrow, by our tests."], "caution": "Some of these results are doubtful; see the notes after them.", "structure": {"cell": {"a": 7.143, "c": 19.249}, "sites": [["Li", "3a", 0, 0, 0], ["Li", "3a", 0, 0, 0.4961], ["Sr", "3a", 0, 0, 0.1996], ["Ca", "3a", 0, 0, 0.6939], ["Br", "9b", 0.0034, 0.3655, 0.7582], ["Br", "9b", 0.0069, 0.6171, 0.2604]], "relaxed_in": "r²SCAN+rVV10", "starting_structure": "a calculated one from the Alexandria database"}, "values": {"r²SCAN_gap_without_the_coupling_eV": 5.43, "r²SCAN_gap_with_the_coupling_eV": 5.3, "valence_top_at": "Γ", "conduction_bottom_at": "Γ", "valence_spin_splitting_meV": 0, "valence_spin_splitting_coefficient_α_eV_Å": "under 0.05", "conduction_spin_splitting_meV": 0, "conduction_spin_splitting_coefficient_α_eV_Å": "under 0.05"}, "ground_state": {"method": "r²SCAN+rVV10", "program": "dft", "energy_above_hull_meV_per_atom": 34, "magnetic_order": "none"}, "notes_on_the_results": {"notes": ["Without the coupling, the valence edge at Γ has three levels within 89 meV. With it, the second pair of levels there lies 66 meV lower than the first, and the third 358 meV lower. The closest fit to one threefold level has a split-off energy of 318 meV. That doesn't count as a value, since without the coupling another level lies only 240 meV beyond them, and may be among those pairs.", "Without the coupling, the conduction edge isn't a threefold level that lies clear of the other bands, so it gets no split-off energy.", "Spins at the valence edge: the band's two branches lie within 1 meV of each other. Near Γ they have no splitting that is linear in k, or one with a coefficient under 0.05 eV Å. The fit gives about 0.006, which is too small to be resolved here.", "Spins at the conduction edge: the band's two branches lie within 1 meV of each other. Near Γ they have no splitting that is linear in k, or one with a coefficient under 0.05 eV Å. The fit gives about 0.015, which is too small to be resolved here."]}, "run_times": {"this_property": ["r²SCAN single point, 2 runs (10 atoms): 8 s (50 k-points) and 19 s (162 k-points) on 4 vCPUs (Intel Xeon).", "r²SCAN single point with band energies, 2 runs (10 atoms, 50 k-points): 8 s (bands at 3 k-points) and 32 s (bands at 40 k-points) on 4 vCPUs (Intel Xeon).", "r²SCAN+SOC single point with band energies (10 atoms, 50 k-points, with a search for the band edges over many further k-points): 34 s on 16 vCPUs (Intel Xeon).", "Together these used 14 vCPU-minutes."]}}